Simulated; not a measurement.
{"formula": "Rb3Na3MgBr8", "space_group": "R-3m", "property": "orbital make-up of the electronic states", "method": {"name": "r²SCAN+rVV10, with Löwdin's projections of the states", "program": "our DFT code", "known_error": "In our tests on 61 crystals, our DFT code and VASP agreed within 0.05 eV on a centre and 1 point on a share nine times in ten, but another choice of orbitals often changes a share by 10 to 60% of itself, and typically moves a centre by 0.1 eV, or by 0.3 for an early metal's d and 0.7 for a metal's p."}, "notes": ["Our DFT code projects the states on free atoms' orbitals, made orthogonal by Löwdin's method, and our own script averages over energy, so counts and shares are approximate.", "A shell's centre is the mean energy of the middle 80% of its filled states, over all its element's atoms, and its marks are the means around their 10% and 90% points. Its count includes its share of the bonds, so a formally empty shell has one too.", "Energies are from the valence-band top, and states are counted down to −17 eV. A shell may have gaps between its marks, so its centre is a mean and needn't be a level. Weight in a distant band can pull a mark far out, and the centre too.", "The shares of the highest filled and the lowest empty state are means over any states that are degenerate with them. Those within 0.3 eV can differ, since a flatter band nearby can outweigh that state.", "These states are calculated without spin–orbit coupling, which would split Br 4p and Rb 4p.", "The remaining notes are on the crystal's structure and ground state.", "The gap of a halide in r²SCAN+rVV10 is typically 25 to 35% too narrow, by our tests."], "caution": "Some of these results are doubtful; see the notes after them.", "values": {"filled_shells": {"Rb 4p": {"electrons_per_atom": 6.0, "centre_eV": -9.04, "lower_mark_eV": -9.2, "upper_mark_eV": -8.9}, "Br 4p": {"electrons_per_atom": 5.8, "centre_eV": -0.8, "lower_mark_eV": -1.8, "upper_mark_eV": -0.2}}, "shares_within_0.3_eV_of_the_valence_band_top_percent": {"Br 4p": 99, "the rest": 1}, "shares_within_0.3_eV_of_the_conduction_band_bottom_percent": {"Br 4p": 4, "the rest": 96}, "shares_of_the_highest_filled_state_percent": {"Br 4p": 99, "the rest": 1}, "shares_of_the_lowest_empty_state_percent": {"Br 4p": 2, "the rest": 98}}, "structure": {"cell": {"a": 8.559, "c": 23.374}, "sites": [["Rb", "9d", 0.5, 0, 0.5], ["Na", "9e", 0.5, 0, 0], ["Mg", "3a", 0, 0, 0], ["Br", "6c", 0, 0, 0.2637], ["Br", "18h", 0.1529, 0.8471, 0.0648]], "relaxed_in": "r²SCAN+rVV10", "starting_structure": "a calculated one from the Alexandria database"}, "ground_state": {"method": "r²SCAN+rVV10", "program": "our DFT code", "energy_above_hull_meV_per_atom": 42, "magnetic_order": "none"}, "notes_on_the_results": {"notes": ["The highest energy at which Rb 4p holds most of the states is −8.90 eV, and the next band begins 6.25 eV above that.", "The rest of the states lies in shells that aren't named, such as most elements' outer s, or in no orbital, as between the atoms. At the conduction-band bottom it is so large that the named shells are a poor description. Most metals' empty p shells aren't projected on, so their neighbours' counts and shares take in part of that weight."]}, "run_times": {"this_property": ["Our DFT code, r²SCAN+rVV10 single point with density of states (15 atoms, 4×4×4 k-mesh, 8×8×8 k-mesh for the density of states): 32 s on 16 vCPUs (Intel Xeon)."]}}